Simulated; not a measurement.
{"formula": "Ti3SnC2", "space_group": "P6_3/mmc", "property": "plasma frequency and Fermi velocity", "method": {"name": "r²SCAN", "program": "The DFT code and BoltzTraP2 26.3.1", "known_error": "In our tests on 28 metals, its plasma frequencies missed the measured ones by 13% in the median and were mostly too high, most of all in the magnets Fe and FeSn, at 1.7 and 2.6 times the measured."}, "notes": ["BoltzTraP2 interpolated the bands from 4816 irreducible k-points. The sums over the Fermi surface are at 300 K, without spin–orbit coupling. The plasma frequency is Drude's, unscreened. All electrons are taken to have one mean free path λ, which isn't calculated. Correlations that make electrons heavier are left out."], "structure": {"cell": {"a": 3.138, "c": 18.67}, "sites": [["Ti", "2a", 0, 0, 0], ["Ti", "4f", "1/3", "2/3", 0.1245], ["Sn", "2b", 0, 0, 0.25], ["C", "4f", "1/3", "2/3", 0.5685]], "relaxed_in": "r²SCAN", "starting_structure": "a calculated one from the Materials Project"}, "values": {"plasma_frequency_eV": 4.03, "rms_fermi_velocity_1e5_m_per_s": 4.89, "resistivity_times_mean_free_path_1e-16_ohm_m2": 16.5, "lowest_plasma_frequency_eV": 3.57, "highest_plasma_frequency_eV": 4.24, "resistivity_times_mean_free_path_along_best_axis_1e-16_ohm_m2": 15.3, "resistivity_times_mean_free_path_along_worst_axis_1e-16_ohm_m2": 19.6}, "ground_state": {"method": "r²SCAN", "program": "dft", "energy_above_hull_meV_per_atom": 0, "magnetic_order": "none"}, "notes_on_the_results": {"notes": ["The plasma frequency is 4.24 eV in the ab plane and 3.57 along c, with a root mean square of 4.03. On their own k-mesh, these sums have 0.35 states per eV and atom at the Fermi level.", "The resistivity times λ is 15.3 × 10⁻¹⁶ Ω m² in the ab plane and 19.6 along c, with a harmonic mean of 16.5."]}, "run_times": {"this_property": ["r²SCAN single point with band energies (12 atoms, 441 k-points, bands at 54 k-points): 19 s on 4 vCPUs (AMD EPYC).", "r²SCAN single point with band energies, 13 runs (12 atoms, 441 k-points): from 12 s (bands at 144 k-points) to 41 s (bands at 1,605 k-points) on 16 vCPUs (AMD EPYC), summing to 4.9 min.", "BoltzTraP2, band interpolation and Boltzmann transport, 5 runs (12 atoms, 8 bands): from 8 s (54 irreducible k-points) to 35 s (1,860 irreducible k-points) on 4 vCPUs (AMD EPYC), summing to 71 s.", "BoltzTraP2, band interpolation and Boltzmann transport (12 atoms, 8 bands, 4,816 irreducible k-points): 3.0 min on 32 vCPUs (AMD EPYC).", "Together these used 3.0 vCPU-hours."]}}